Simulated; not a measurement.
{"formula": "RbCaH3", "space_group": "Pm-3m", "property": "Seebeck coefficient against doping and temperature", "of": {"carriers": "holes"}, "method": {"name": "Boltzmann equation at a constant relaxation time, on r²SCAN's bands with spin–orbit coupling", "program": "The DFT code and BoltzTraP2 26.3.1", "known_error": "In our only tests with gaps over 1 eV in r²SCAN, on three oxides and TiCoSb, whose gaps reach 2.2 eV, it fell short of all 14 measured coefficients, typically by a third."}, "notes": ["BoltzTraP2 interpolated the bands from 77 k-points that symmetry leaves distinct, and misses further points near the edges by about 1 meV.", "Each mass is that of one parabolic band with as many holes and the same conductivity or Seebeck coefficient.", "While one sign of carrier conducts, the coefficient depends on how the relaxation time changes with energy, and not on its length. The second set of values has scattering in proportion to the density of states, which in doped crystals missed measurements by more, nearly always falling short, and sometimes had the wrong sign.", "Doping only moves the Fermi level in the static crystal's bands, which is crude at 10²¹ per cm³. Phonon drag and polarons are left out, and whether the crystal can be so doped or so heated isn't calculated.", "The remaining notes are on the crystal's structure and ground state.", "The gap in r²SCAN is typically 20 to 30% too narrow, by our tests."], "caution": "Some of these results are doubtful; see the notes after them.", "values": {"net_doping_per_cm3": [1e+18, 1e+19, 1e+20, 1e+21], "seebeck_coefficient_microvolt_per_K": {"300 K": [761, 563, 366, 179], "600 K": [846, 648, 450, 254], "900 K": [887, 689, 490, 293]}, "seebeck_coefficient_with_scattering_by_density_of_states_microvolt_per_K": {"300 K": [683, 485, 290, 113], "600 K": [789, 591, 394, 201], "900 K": [866, 668, 470, 277]}, "conductivity_over_relaxation_time_1e18_per_ohm_m_s": {"300 K": [0.01, 0.1, 1.0, 9.3], "600 K": [0.0061, 0.06, 0.6, 5.6], "900 K": [0.0041, 0.041, 0.41, 4.0]}, "fermi_level_below_the_valence_band_top_eV": {"300 K": [-0.16, -0.1, -0.04, 0.03], "600 K": [-0.4, -0.28, -0.16, -0.04], "900 K": [-0.66, -0.48, -0.3, -0.12]}, "conductivity_mass_in_electron_masses": {"300 K": [2.8, 2.8, 2.8, 3.0], "600 K": [4.7, 4.7, 4.7, 5.0], "900 K": [6.8, 6.8, 6.8, 7.1]}, "seebeck_mass_in_electron_masses": {"300 K": [8.0, 8.0, 8.0, 8.0], "600 K": [7.7, 7.7, 7.7, 7.6], "900 K": [7.0, 7.0, 7.0, 6.9]}, "highest_power_factor_over_relaxation_time_1e10_W_per_m_K2_s": {"300 K": 30, "600 K": 37, "900 K": 34}, "doping_at_that_power_factor_per_cm3": {"300 K": 1e+21, "600 K": 1e+21, "900 K": 1e+21}, "seebeck_coefficient_at_that_power_factor_microvolt_per_K": {"300 K": 179, "600 K": 254, "900 K": 293}, "gap_of_these_bands_eV": 3.76}, "structure": {"cell": {"a": 4.515}, "sites": [["Rb", "1a", 0, 0, 0], ["Ca", "1b", 0.5, 0.5, 0.5], ["H", "3c", 0, 0.5, 0.5]], "relaxed_in": "r²SCAN", "starting_structure": "a measured one from the Crystallography Open Database"}, "ground_state": {"method": "r²SCAN", "program": "dft", "energy_above_hull_meV_per_atom": 9, "magnetic_order": "none"}, "notes_on_the_results": {"notes": ["The bands have a gap of 3.76 eV, against a gap of 3.77 eV without spin–orbit coupling.", "Within 0.3 eV of their top, the valence bands have maxima at M (3 valleys, shared by 2 bands) and at R (one valley, 0.22 eV lower). Valleys with a barrier of under 15 meV between them count as one.", "The highest power factor is sought among the dopings of 10¹⁷ to 10²¹ per cm³ that give the coefficient the carriers' own sign, and leave the Fermi level within 0.5 eV of the gap. At 300, 600 and 900 K it is still rising at one of those limits."]}, "run_times": {"this_property": ["r²SCAN+SOC single point with band energies, 3 runs (5 atoms, 5×5×5 k-mesh): from 8 s (bands at 21 k-points) to 10 s (bands at 48 k-points) on 4 vCPUs (AMD EPYC), summing to 28 s.", "BoltzTraP2, band interpolation and Boltzmann transport (5 atoms, 4 bands, 77 irreducible k-points): 6 s on 4 vCPUs (AMD EPYC).", "BoltzTraP2, band interpolation and search for valleys (5 atoms, 4 bands, 77 irreducible k-points): 3 s on 4 vCPUs (AMD EPYC).", "Together these used 2.5 vCPU-minutes."]}}